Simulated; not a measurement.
{"series": "A radical breaks one of a surface atom's bonds (the etchant: F; the surface: Si₀.₅Ge₀.₅(100)-(2×1), with one F on each dimer atom; the site: 4; the atom's end groups: F; the atom's bonds to the solid: 3; the atom that the radical attacks: the reacting one; the kind of bond: one to the solid)", "what_changes": "the bond", "about": "These values are gathered from the members' own records, and the series may have further members that aren't given here. A pair of members is compared in the methods that have both. The methods disagree on it if two put it in opposite orders, each by more than any stated margin, and it's otherwise too close to tell if one is within that margin. Signs are counted likewise. A percentage is null where the mean size is within the margin. Agreement between methods doesn't show that they're right.", "quantities": [{"quantity": "the reaction energy, in eV", "methods_and_checks": [{"for": ["to *Ge (a back bond)"], "about": "Plane-wave PAW DFT on slabs in the DFT code, with no zero-point terms. A learned potential proposed the structures, r²SCAN+rVV10 converged them, and any other method is a single point on those. For five abstractions of H from silanes and germane by H or Br atoms in the gas, whose measured activation energies are 0.03 to 0.22 eV, r²SCAN+rVV10 and HSE06-D3(BJ) gave no barrier, and CCSD(T) on r²SCAN+rVV10's paths was 67% too low, so all missed our mark. The highest step of one atom's removal didn't predict the measured activation energies of eight whole etches of Si and SiO₂, and missed our mark. Three of those, all by halogens or their atoms, had a stage for which no path to a stable product was found, and the other five were off by 0.8 eV on average (about 80%). RPBE has no dispersion term, so can put a state that dispersion binds, as it does a large adsorbed molecule, far too high. The methods' agreement is therefore also counted without it."}, {"for": ["to *GeF (a dimer bond)"], "about": "Plane-wave PAW DFT on slabs in the DFT code, with no zero-point terms. A learned potential proposed the structures, r²SCAN+rVV10 converged them, and any other method is a single point on those. For five abstractions of H from silanes and germane by H or Br atoms in the gas, whose measured activation energies are 0.03 to 0.22 eV, r²SCAN+rVV10 and HSE06-D3(BJ) gave no barrier, and CCSD(T) on r²SCAN+rVV10's paths was 67% too low, so all missed our mark. The highest step of one atom's removal didn't predict the measured activation energies of eight whole etches of Si and SiO₂, and missed our mark. Three of those, all by halogens or their atoms, had a stage for which no path to a stable product was found, and the other five were off by 0.8 eV on average (about 80%). RPBE has no dispersion term, so can put a state that dispersion binds, as it does a large adsorbed molecule, far too high. The methods' agreement is therefore also counted without it. A value “on a cluster” is a hybrid's on the slab, corrected to the named method on a cluster that is cut from it, and so isn't independent of that hybrid's."}], "members": [{"member": "to *Ge (a back bond)", "note": "Its own record lists a doubt. A search for the etchant's first reaction there has a record of its own. One of its states has partly filled levels, and so no true spin state.", "r²SCAN+rVV10": -3.95, "HSE06-D3(BJ)": -3.56, "rev-vdW-DF2": -4.26, "RPBE": -3.76}, {"member": "to *GeF (a dimer bond)", "note": "Its own record lists a doubt. A search for the etchant's first reaction there has a record of its own.", "r²SCAN+rVV10": -4.49, "HSE06-D3(BJ)": -4.2, "rev-vdW-DF2": -4.59, "RPBE": -3.91, "ωB97M-V on a cluster": -4.42}], "agreement": {"margin": 0.03, "all methods but RPBE and ωB97M-V on a cluster": {"on_each_member's_sign": {"agree": 2, "disagree": 0}, "on_each_pair's_order": {"agree": 1, "disagree": 0}}, "all methods": {"on_each_member's_sign": {"agree": 2, "disagree": 0}, "on_each_pair's_order": {"agree": 1, "disagree": 0}}, "HSE06-D3(BJ) against r²SCAN+rVV10": {"on_each_member's_sign": {"agree": 2, "disagree": 0}, "on_each_pair's_order": {"agree": 1, "disagree": 0}, "mean_difference": 0.34, "mean_absolute_difference_as_percent_of_the_mean_size": 8.1, "mean_absolute_difference_in_changes_between_members_as_percent_of_their_mean_size": 18.5}, "rev-vdW-DF2 against r²SCAN+rVV10": {"on_each_member's_sign": {"agree": 2, "disagree": 0}, "on_each_pair's_order": {"agree": 1, "disagree": 0}, "mean_difference": -0.205, "mean_absolute_difference_as_percent_of_the_mean_size": 4.9, "mean_absolute_difference_in_changes_between_members_as_percent_of_their_mean_size": 38.9}, "RPBE against r²SCAN+rVV10": {"on_each_member's_sign": {"agree": 2, "disagree": 0}, "on_each_pair's_order": {"agree": 1, "disagree": 0}, "mean_difference": 0.385, "mean_absolute_difference_as_percent_of_the_mean_size": 9.1, "mean_absolute_difference_in_changes_between_members_as_percent_of_their_mean_size": 72.2}}}]}